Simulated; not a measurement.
{"formula": "YMg3Zn8", "space_group": "R3m", "property": "plasma frequency and Fermi velocity", "method": {"name": "r²SCAN", "program": "The DFT code and BoltzTraP2 26.3.1", "known_error": "In our tests on 28 metals, its plasma frequencies missed the measured ones by 13% in the median and were mostly too high, most of all in the magnets Fe and FeSn, at 1.7 and 2.6 times the measured."}, "notes": ["BoltzTraP2 interpolated the bands from 290 irreducible k-points. The sums over the Fermi surface are at 300 K, without spin–orbit coupling. The plasma frequency is Drude's, unscreened. All electrons are taken to have one mean free path λ, which isn't calculated. Correlations that make electrons heavier are left out."], "values": {"plasma_frequency_eV": 4.41, "rms_fermi_velocity_1e5_m_per_s": 6.5, "resistivity_times_mean_free_path_1e-16_ohm_m2": 18.2, "lowest_plasma_frequency_eV": 4.14, "highest_plasma_frequency_eV": 4.54, "resistivity_times_mean_free_path_along_best_axis_1e-16_ohm_m2": 17.0, "resistivity_times_mean_free_path_along_worst_axis_1e-16_ohm_m2": 21.3}, "structure": {"cell": {"a": 5.217, "c": 25.751}, "sites": [["Y", "3a", 0, 0, 0], ["Mg", "3a", 0, 0, 0.1259], ["Mg", "3a", 0, 0, 0.498], ["Mg", "3a", 0, 0, 0.6199], ["Zn", "3a", 0, 0, 0.3113], ["Zn", "3a", 0, 0, 0.8124], ["Zn", "9b", 0.1654, 0.8346, 0.3973], ["Zn", "9b", 0.1669, 0.8331, 0.8934]], "relaxed_in": "r²SCAN", "starting_structure": "a calculated one from the Alexandria database"}, "ground_state": {"method": "r²SCAN", "program": "dft", "energy_above_hull_meV_per_atom": 31, "magnetic_order": "none"}, "notes_on_the_results": {"notes": ["The plasma frequency is 4.54 eV in the ab plane and 4.14 along c, with a root mean square of 4.41. On their own k-mesh, these sums have 0.30 states per eV and atom at the Fermi level.", "The resistivity times λ is 17.0 × 10⁻¹⁶ Ω m² in the ab plane and 21.3 along c, with a harmonic mean of 18.2."]}, "run_times": {"this_property": ["r²SCAN single point with band energies (12 atoms, 256 k-points, bands at 48 k-points): 14 s on 4 vCPUs (AMD EPYC).", "r²SCAN single point with band energies, 4 runs (12 atoms, 256 k-points): from 18 s (bands at 132 k-points) to 33 s (bands at 320 k-points) on 16 vCPUs (AMD EPYC), summing to 1.8 min.", "BoltzTraP2, band interpolation and Boltzmann transport, 3 runs (12 atoms, 7 bands): from 8 s (48 irreducible k-points) to 9 s (132 irreducible k-points) on 4 vCPUs (AMD EPYC), summing to 25 s.", "Together these used 32 vCPU-minutes."]}}